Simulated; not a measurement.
{"formula": "HfMoAl", "space_group": "Imma", "property": "relaxed structure and formation energy", "method": {"name": "r²SCAN", "program": "dft", "known_error": "On alloys and other crystals with few anions or none in our tests, it missed measured formation enthalpies by 0.05 eV per atom and volumes by 1.5% on average. Its competing phases and elements may have used any of our builds. Put on one zero, their energies agreed within 0.13 meV per atom in nine of ten, but about one magnetic run in fifty ended in another state."}, "notes": ["A learned potential took the relaxation's first steps, and DFT finished it. No distortion of lower symmetry was looked for, except any that an order of spins or orbitals brings, so the crystal may be unstable against one.", "The values with spin–orbit coupling rest on a further run, with no atom moved. All the others leave it out.", "The hull is built from a list of measured and predicted phases of these elements, in the same method. Most of those were relaxed by a learned potential and then loosely by DFT, which in a few left the potential's cell as it was.", "In our tests the cohesive energies of 22 transition metals missed by 0.4 eV per atom on average, and a compound carries its elements' errors in proportion.", "The states at the Fermi level are averaged over about 0.1 eV.", "The formation energy is relative to hcp Hf, bcc Mo and fcc Al."], "values": {"formation_energy_eV_per_atom": -0.35, "energy_above_hull_meV_per_atom": 13, "cohesive_energy_eV_per_atom": 5.54, "band_gap_eV": 0.0, "states_at_fermi_level_per_eV_per_atom": 0.71, "unenhanced_sommerfeld_coefficient_mJ_per_K2_per_mol_of_atoms": 1.68, "density_g_per_cm3": 9.53, "volume_Å3_per_atom": 17.52, "magnetic_order": "none", "formation_energy_with_spin_orbit_eV_per_atom": -0.353, "band_gap_with_spin_orbit_eV": 0.0, "states_at_fermi_level_with_spin_orbit_per_eV_per_atom": 0.7, "dimensions_of_bonding": 3, "is_polar": false, "nearest_neighbours_Å": {"Mo–Mo": 2.63, "Al–Al": 2.65, "Hf–Al": 3.08}, "neighbours": {"Hf": "6 Al (4 at 3.08 and 2 at 3.16 Å), 6 Mo (2 at 3.08 and 4 at 3.12 Å) and 4 Hf (2 at 3.20 and 2 at 3.29 Å)", "Mo": "2 Mo at 2.63 Å, 4 Al at 2.65 Å and 6 Hf (2 at 3.08 and 4 at 3.12 Å) [icosahedron]", "Al": "2 Al at 2.65 Å, 4 Mo at 2.65 Å and 6 Hf (4 at 3.08 and 2 at 3.16 Å) [icosahedron]"}, "lowest_mixture_of_other_formulas": [{"formula": "Hf4Mo3Al5", "space_group": "P-6m2", "share_of_atoms": 0.8, "formation_energy_eV_per_atom": -0.413, "structure_is_from": "our own calculations"}, {"formula": "HfMo2", "space_group": "Fd-3m", "share_of_atoms": 0.2, "formation_energy_eV_per_atom": -0.166, "structure_is_from": "the Materials Project"}], "energy_above_that_mixture_meV_per_atom": 13}, "structure": {"cell": {"a": 5.263, "b": 5.297, "c": 7.54}, "sites": [["Hf", "4e", 0, 0.25, 0.6196], ["Mo", "4c", 0.25, 0.25, 0.25], ["Al", "4a", 0, 0, 0]], "relaxed_in": "r²SCAN", "before_relaxation": {"source": "a calculated one from the Open Quantum Materials Database", "space_group": "Imma", "cell": {"a": 5.289, "b": 5.323, "c": 7.527}, "sites": [["Hf", "4e", 0, 0.25, 0.6187], ["Mo", "4c", 0.25, 0.25, 0.25], ["Al", "4a", 0, 0, 0]]}}, "notes_on_the_results": {"notes": ["Another structure of this formula, one from the Materials Project in space group Amm2, lies 3 meV per atom below the crystal, which counts as a tie, and has nearly the same volume.", "No lower state came from starting with parallel or opposed spins."]}, "run_times": {"relaxation_and_ground_state": ["The learned potential PET-MAD, first guess at the structure, which DFT may not use (6 atoms): 9 s on 4 vCPUs (AMD EPYC).", "r²SCAN single point, 11 runs: from 6 s (6 atoms, 300 k-points, light settings) to 32 s (12 atoms, 150 k-points, spin-polarised, light settings) on 4 vCPUs (AMD EPYC), summing to 2.6 min.", "r²SCAN single point, 2 runs (12 atoms, 192 k-points, spin-polarised, light settings): 13 to 15 s each on 16 vCPUs (AMD EPYC).", "r²SCAN relaxation (6 atoms, 7×7×7 k-mesh, 5 steps): 15 s on 4 vCPUs (AMD EPYC).", "r²SCAN single point with band energies (6 atoms, 432 k-points, bands at 322 k-points): 9 s on 16 vCPUs (AMD EPYC).", "r²SCAN single point with density of states (6 atoms, 6×6×6 k-mesh, 12×12×12 k-mesh for the density of states): 12 s on 4 vCPUs (AMD EPYC).", "r²SCAN+SOC single point with density of states (6 atoms, 6×6×6 k-mesh, 12×12×12 k-mesh for the density of states): 21 s on 16 vCPUs (AMD EPYC).", "Together these used 28 vCPU-minutes."]}}